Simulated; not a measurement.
{"formula": "Ba3ZnPtO6", "space_group": "R-3c", "property": "point defect", "of": {"defect": "Pt vacancy"}, "method": {"name": "HSE06 supercell at one k-point, with the atoms held where r²SCAN left them after a search in PBEsol, and corrected for its size", "program": "VASP 6.6.1, with our DFT code for the band gap and the permittivities, and pydefect 0.10.1 for the correction", "known_error": "This sort of defect wasn't checked systematically, but donors' levels deeper than 0.1 eV were 0.3 eV from measured ones on average, and anion vacancies' 0.5 eV; it binds localised holes less deeply than our study in r²SCAN, by up to 2 eV in the widest gaps."}, "notes": ["Charges from +2 to −4 were calculated, in a supercell of 66 atoms whose images lie 10.1 Å apart. There, at one mean-value k-point, away from Γ, VASP relaxed 30 defect structures with PBEsol, and then, with r²SCAN, the best at each charge that the defect held. A relaxation stops, often at its first step in the second functional, once it is predicted to gain under 4 meV more in the first or 8 meV in the second, and that gain is counted. One that runs out of steps may have up to 50 meV left. The size correction (after Kumagai and Oba) uses a static permittivity of 15.1 to 15.2 by axis.", "At a charge of −2 or above, the vacancy's holes can bond the anions around it in many ways. So further starting structures brought those anions together, or moved one towards the empty site. The most promising new structures, if any, were also relaxed in r²SCAN, and count where it finds them clearly lower. A still lower one isn't ruled out.", "Only the nearest neighbours are listed, so longer bonds may be left out.", "In such a compound of Pt, HSE06's gap may be too wide as well as too narrow, and the levels' depths err with it.", "The remaining notes are on the crystal's structure and ground state.", "In our tests on compounds of Rh, Ir, Pd, Pt or Au with oxygen or a halogen, the gap in r²SCAN was typically 30 to 50% narrower than HSE06's, which may itself be too wide.", "With spin–orbit coupling a gap in r²SCAN is usually too narrow, so it needn't be nearer the real one than the gap without."], "caution": "Some of these results are doubtful; see the notes after them.", "values": {"host_band_gap_eV": 4.31, "stable_charges": null, "transition_levels": [{"charges": "+2/0", "above_valence_band_eV": null, "below_conduction_band_eV": null}, {"charges": "0/-2", "above_valence_band_eV": null, "below_conduction_band_eV": null}, {"charges": "-2/-3", "above_valence_band_eV": null, "below_conduction_band_eV": null}, {"charges": "-3/-4", "above_valence_band_eV": 1.38, "below_conduction_band_eV": 2.93}]}, "structure": {"cell": {"a": 10.118, "c": 11.49}, "sites": [["Ba", "18e", 0.3621, 0, 0.25], ["Zn", "6a", 0, 0, 0.25], ["Pt", "6b", 0, 0, 0], ["O", "36f", 0.0161, 0.1619, 0.3856]], "relaxed_in": "r²SCAN", "starting_structure": "a guess, made by putting other elements into another crystal's structure, and relaxing or resizing it with learned potentials"}, "ground_state": {"method": "r²SCAN", "program": "our DFT code", "energy_above_hull_meV_per_atom": 0, "magnetic_order": "none"}, "notes_on_the_results": {"notes": ["VASP then ran HSE06 on five of the defect's structures and on the perfect cell, with the atoms held. Those are the states that were stable in r²SCAN or might become so, and the hybrid hasn't tested any other charge. The valence-band top is the perfect cell's highest level, moved by r²SCAN's step from its k-point to the true top, and the gap of 4.3 eV is HSE06's by our DFT code. These values leave out spin–orbit coupling, which narrows the ground state's gap by 0.10 eV.", "A hybrid can put a charge's structures and spins in another order than r²SCAN does, and tends to favour bonds between anions. So any other one that r²SCAN had relaxed was to be repeated too, if by r²SCAN's differences of energy it would come within 0.2 eV of being stable in HSE06, or within 0.8 eV where it has more such bonds than r²SCAN's choice. None came so near.", "As the Fermi level rises through the gap, the defect's charge seems to go from +2 to 0, then −2, then −3, then −4. (+2/0) isn't settled: at a charge of +1, its electron might trap itself in so polar a crystal, and no distortion that would trap it was calculated. Whatever that state's energy, the charges +2 and 0 cross 0.35 eV above the valence-band top and 3.96 eV below the conduction-band bottom. The charge of 0 may not be stable at all, since the state at a charge of +1 may lie lower. (0/−2) isn't settled: at a charge of −1, its hole might trap itself in so polar a crystal, and no distortion that would trap it was calculated. Whatever that state's energy, the charges 0 and −2 cross 0.83 eV above the valence-band top and 3.48 eV below the conduction-band bottom. The charge of 0 may not be stable at all, since the state at a charge of −1 may lie lower. (−3/−4) lies 1.38 eV above the valence-band top and 2.93 eV below the conduction-band bottom.", "At a charge of −4, one Zn atom nearby moves 1.3 Å towards the site, and then has 3 O at 1.88 Å, while one other Zn atom moves 1.3 Å towards the site. At a charge of −3, with one unpaired electron and 48% of the atoms' spin on one Pt, one Zn atom nearby moves 1.3 Å towards the site, and then has 3 O at 1.87 Å, while one other Zn atom moves 1.3 Å towards the site. At a charge of −2, one O atom nearby moves 1.8 Å, and then has 1 O at 1.51 Å. At a charge of 0, one O atom nearby moves 1.5 Å towards the site, and then has 2 O at 1.47 to 1.51 Å. At a charge of +2, one O atom nearby moves 2.1 Å, and then has 1 O at 1.49 Å, while one other O atom moves 1.6 Å towards the site, and 5 atoms have between them formed 3 O–O bonds of 1.46 to 1.50 Å.", "At a charge of 0, HSE06 leaves a force of 1.7 eV/Å, net of any in the perfect cell, on an atom, so that state might gain up to some tenths of an eV by relaxing. With self-interaction taken out, the study in r²SCAN traps a hole 1.60 eV from the valence-band top, at a charge of −3. Methods can differ by half an eV or more on such a carrier, even on one structure.", "Separate calculations, on this crystal or similar ones, suggest that, at a charge of −2, the vacancy may have a lower structure than this search found, in which an atom of another element has left its own site for the empty one. So the values that this is estimated to change most aren't given, and others may be off by some tenths of an eV. The other values and notes are for the structures that were found, which may persist behind a barrier that wasn't calculated."]}, "run_times": {"this_property": ["Our DFT code, r²SCAN single point (22 atoms, 32 k-points): 15 s on 4 vCPUs (Intel Xeon).", "Our DFT code, HSE06 single point with band energies (22 atoms, 3×3×3 k-mesh, bands at 1 k-point): 57 s on 16 vCPUs (Intel Xeon).", "Our DFT code, r²SCAN single point with band energies (22 atoms, 54 k-points, bands at 4 k-points): 23 s on 4 vCPUs (Intel Xeon).", "Our DFT code, r²SCAN DFPT Γ-point phonons, permittivity and Born charges with their ground state (22 atoms, 32 k-points, further k-points of its own for the field's response): 36 s on 16 vCPUs (AMD EPYC).", "pydefect, finite-size charge corrections, 34 runs: 2 to 5 s each on 4 vCPUs, summing to 84 s.", "Its runs, timed or not, include those on the perfect crystal, and the semilocal search for the defect's structures."]}}